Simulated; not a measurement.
{"formula": "Na4TlRh3O8", "space_group": "R-3m", "property": "orbital make-up of the electronic states", "method": {"name": "r²SCAN, with Löwdin's projections of the states", "program": "our DFT code", "known_error": "In our tests on 61 crystals, our DFT code and VASP agreed within 0.05 eV on a centre and 1 point on a share nine times in ten, but another choice of orbitals often changes a share by 10 to 60% of itself, and typically moves a centre by 0.1 eV, or by 0.3 for an early metal's d and 0.7 for a metal's p."}, "notes": ["Our DFT code projects the states on free atoms' orbitals, made orthogonal by Löwdin's method, and our own script averages over energy, so counts and shares are approximate.", "A shell's centre is the mean energy of the middle 80% of its filled states, over all its element's atoms, and its marks are the means around their 10% and 90% points. Its count includes its share of the bonds, so a formally empty shell has one too.", "What a shell has below the lowest energy that is counted, as in the 2s bands of N, O and F, is left out, so its count can be short.", "Energies are from the valence-band top, and states are counted down to −12 eV, or −17 for Tl 6s. A shell may have gaps between its marks, so its centre is a mean and needn't be a level. Weight in a distant band can pull a mark far out, and the centre too.", "The shares of the highest filled and the lowest empty state are means over any states that are degenerate with them. Those within 0.3 eV can differ, since a flatter band nearby can outweigh that state.", "The rest of the states lies in shells that aren't named, such as most elements' outer s, or in no orbital, as between the atoms. Most metals' empty p shells aren't projected on, so their neighbours' counts and shares take in part of that weight.", "These states are calculated without spin–orbit coupling, which would split Tl 6p.", "The remaining notes are on the crystal's structure and ground state.", "In our tests on compounds of Rh, Ir, Pd, Pt or Au with oxygen or a halogen, the gap in r²SCAN was typically 30 to 50% narrower than HSE06's, which may itself be too wide."], "values": {"filled_shells": {"Tl 6s": {"electrons_per_atom": 0.9, "centre_eV": -5.9, "lower_mark_eV": -7.6, "upper_mark_eV": -0.9}, "Tl 6p": {"electrons_per_atom": 0.7, "centre_eV": -4.78, "lower_mark_eV": -6.0, "upper_mark_eV": -2.2}, "Rh 4d": {"electrons_per_atom": 7.3, "centre_eV": -2.24, "lower_mark_eV": -5.7, "upper_mark_eV": -0.4}, "O 2p": {"electrons_per_atom": 5.0, "centre_eV": -3.91, "lower_mark_eV": -5.9, "upper_mark_eV": -1.3}}, "shares_within_0.3_eV_of_the_valence_band_top_percent": {"Rh 4d": 66, "O 2p": 31, "Tl 6s": 1, "Tl 6p": 1, "the rest": 2}, "shares_within_0.3_eV_of_the_conduction_band_bottom_percent": {"Rh 4d": 57, "O 2p": 24, "Tl 6p": 2, "Tl 6s": 1, "the rest": 16}, "shares_of_the_highest_filled_state_percent": {"Rh 4d": 65, "O 2p": 33, "Tl 6p": 1, "the rest": 1}, "shares_of_the_lowest_empty_state_percent": {"Rh 4d": 56, "O 2p": 15, "Tl 6p": 6, "the rest": 23}}, "structure": {"cell": {"a": 6.369, "c": 15.605}, "sites": [["Na", "3a", 0, 0, 0], ["Na", "9e", 0.5, 0, 0], ["Tl", "3b", 0, 0, 0.5], ["Rh", "9d", 0.5, 0, 0.5], ["O", "6c", 0, 0, 0.2318], ["O", "18h", 0.1541, 0.8459, 0.097]], "relaxed_in": "r²SCAN", "starting_structure": "a calculated one from the Alexandria database"}, "ground_state": {"method": "r²SCAN", "program": "our DFT code", "energy_above_hull_meV_per_atom": 25, "magnetic_order": "none"}, "run_times": {"this_property": ["Our DFT code, r²SCAN single point with density of states (16 atoms, 5×5×5 k-mesh, 11×11×11 k-mesh for the density of states): 23 s on 16 vCPUs (AMD EPYC)."]}}